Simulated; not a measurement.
{"formula": "La2Rh4ZnSn3", "space_group": "P-4m2", "property": "Mössbauer parameters", "of": {"nucleus": "119Sn"}, "method": {"name": "r²SCAN", "program": "dft", "known_error": "In our tests its isomer shifts missed 27 measured ones by 0.12 mm/s on average, and its splittings were typically a quarter off, and too large for tin(II)."}, "notes": ["The parameters are for atoms at rest. Velocities are for the γ ray of 23.87 keV. The splitting has the sign of eQVzz, for the excited level's tabulated quadrupole moment Q of −132 mb (Stone, IAEA, INDC(NDS)-0833, 2021). A site's number counts its element's sites in the structure's order.", "The isomer shift is against CaSnO₃ or SnO₂, from the density at the nucleus by a straight line that is fitted to the measured shifts of 27 sites. How well it ranks similar crystals hasn't been tested.", "Spin–orbit coupling is left out, which can move the gradients at and beside Sn. In our tests it moved some heavy elements' by next to nothing, and Bi's in Bi₂Se₃ by over half."], "values": {"sites": {"Sn1": {"isomer_shift_mm_per_s": 1.71, "quadrupole_splitting_mm_per_s": 0.51, "Vzz_1e21_V_per_m2": -6.19, "asymmetry": 0, "Vzz_axis": "along c"}, "Sn2": {"isomer_shift_mm_per_s": 1.67, "quadrupole_splitting_mm_per_s": 0.53, "Vzz_1e21_V_per_m2": -6.35, "asymmetry": 0.14, "Vzz_axis": "along c (towards a neighbouring Rh)"}}, "mean_isomer_shift_mm_per_s": 1.68}, "structure": {"cell": {"a": 4.439, "c": 10.72}, "sites": [["La", "2g", 0, 0.5, 0.2539], ["Rh", "1a", 0, 0, 0], ["Rh", "1b", 0.5, 0.5, 0], ["Rh", "2g", 0, 0.5, 0.6275], ["Zn", "1c", 0.5, 0.5, 0.5], ["Sn", "1d", 0, 0, 0.5], ["Sn", "2g", 0, 0.5, 0.87]], "relaxed_in": "r²SCAN", "starting_structure": "a calculated one from the Alexandria database"}, "ground_state": {"method": "r²SCAN", "program": "dft", "energy_above_hull_meV_per_atom": 27, "magnetic_order": "none"}, "notes_on_the_results": {"notes": ["By Löwdin's projections, Sn1's valence shell holds 1.39 s and 2.98 p electrons, of which the p orbital along the axis of Vzz holds 0.99 electrons, and the two across it 1.00 each on average; Sn2's valence shell holds 1.34 s and 2.81 p electrons, of which the p orbital along the axis of Vzz holds 0.97 electrons, and the two across it 0.92 each on average. These counts move charge from anions to cations, so they compare only between sites with like neighbours, and to about 0.03 electron. In our tests an imbalance of under 0.2 electron followed the gradient poorly. In a few test crystals an s electron was worth about +3.6 mm/s of shift, and a p electron −0.4."]}, "run_times": {"this_property": ["r²SCAN single point with electric field gradients (10 atoms, 1,960 k-points): 34 s on 16 vCPUs (AMD EPYC).", "r²SCAN single point with electric field gradients (10 atoms, 864 k-points): 60 s on 4 vCPUs (AMD EPYC).", "r²SCAN single point (10 atoms, 432 k-points): 46 s on 4 vCPUs (AMD EPYC).", "Together these used 16 vCPU-minutes."]}}